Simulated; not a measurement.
{"formula": "PtRu2O6", "space_group": "P-3m1", "property": "altermagnetism and spin splitting", "method": {"name": "r²SCAN", "program": "dft", "known_error": "Its classing of a given order agreed with a second analysis for all 137 antiferromagnets in our tests, so it is as sure as the calculated order and structure."}, "notes": ["These values belong to the calculated collinear order, which may well not be the real one, and another order would have others.", "The values leave out spin–orbit coupling.", "The remaining notes are on the crystal's structure and ground state.", "The magnetic orders were compared without spin–orbit coupling, which is strong on Ru, and can change which is lowest.", "r²SCAN can choose the wrong magnetic order, or give one to a crystal that really has none."], "caution": "The crystal's structure or ground state is in some doubt; see the notes after the results.", "values": {"is_altermagnet": false, "largest_spin_moment_within_a_sphere_μB": 0.49}, "structure": {"cell": {"a": 8.672, "c": 4.571}, "sites": [["Pt", "1a", 0, 0, 0], ["Pt", "2d", "1/3", "2/3", 0.4764], ["Ru", "6g", 0.3562, 0, 0], ["O", "6i", 0.1187, 0.8813, 0.7949], ["O", "6i", 0.2228, 0.7772, 0.234], ["O", "6i", 0.445, 0.555, 0.727]], "relaxed_in": "r²SCAN", "starting_structure": "a calculated one from the Alexandria database"}, "ground_state": {"method": "r²SCAN", "program": "dft", "energy_above_hull_meV_per_atom": 95, "magnetic_order": "antiferromagnetic"}, "notes_on_the_results": {"notes": ["In the calculated order, spins are opposed in all of the Ru–Ru pairs at 2.49 Å and in all at 3.09 Å. The real crystal's pattern can be another.", "It isn't an altermagnet, since a translation takes one spin's atoms to the other's, which makes the two spins' bands the same at every k-point. None of the orders that were searched is one.", "The remaining notes are on the crystal's structure and ground state.", "The ground state's band edges weren't searched for again with spin–orbit coupling, so its gap with that may be too wide.", "Without a U, the gap in r²SCAN of a compound with moments on an open d shell can be several times too narrow."]}}